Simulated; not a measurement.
{"film": "amorphous In–Ga–Zn oxide (In:Ga:Zn = 1:4:1)", "defect": "one added H", "method": "Plane-wave PAW DFT in VASP 6.6.1, with the potentials In_d, Ga_d_GW, Zn, O and H, at 450 eV, in a periodic amorphous cell of about 72 metal atoms, made self-consistent at the one k-point (¼, ¼, ¼). Each run begins with a rough one in PBEsol, which in a charged cell gives a BRMIX warning, as it starts from neutral atoms. Every run is a single point at a structure that r²SCAN relaxed in our DFT code, in a cell that a learned potential had quenched. A defect's structure is a minimum from a search about one site. It needn't be the lowest there, nor its charge the stable one. The cell has one defect for about 100 O, and a uniform background cancels any charge. Its O are matched to the perfect film's by the least movement, which also names any vacant site, and a distance from the defect is from the nearest of that site and its H. The O K edge is the absorption of X-rays by one O's 1s electron, in the dipole approximation, as the mean of three polarisations. The cell is made self-consistent, without spin, with a whole 1s electron or half of one taken from that O and from the cell, in the meta-GGA r²SCAN or LAK. With that density held, the empty levels are found at four special k-points. A line's energy is its level, plus the cost in total energy of the whole hole in the same functional, plus one constant for each method, which puts crystalline ZnO's highest peak at 537.6 eV, the median of seven published spectra, which span 1.1 eV. Lines are Gaussians, 1 eV wide at half height, and there are no vibrations or excitations of a second electron. Everything is for 528 to 548 eV. The edge is where the cross-section first reaches 0.25 Mb, the mean energy is weighted by it, and a peak is a maximum that stands out by 3% of the highest. An initial-state shift is the depth of r²SCAN's 1s level with no hole, less the mean in the perfect cell. For that, the levels of the half of the atoms that lie furthest from the defect are aligned with the perfect cell's. The O is the hydroxyl's, or at a vacancy the one within 4 Å whose level the vacancy changes most, up or down. It's compared with the O at the same site of the perfect film. A film's spectrum would be the mean over all its O. The initial-state shifts aren't corrected for the charged defect's periodic images or background. In, Ga and Zn count as bonded to O within 2.65, 2.35 and 2.5 Å, and to H within 2.45, 2.2 and 2.25, and H to O within 1.3.", "film's_making": "The film is modelled by 8 cubic, periodic and stoichiometric cells of 174 atoms, with no surface and no hydrogen of their own. A learned potential cooled each from a melt, at 10 K/ps from 1,900 to 700 K, at no pressure. r²SCAN relaxed the cells to zero pressure, though a cube keeps a shear stress of about 1 GPa, and aged them: it put a vacancy (neutral, and +2) or a proton at each O, or a hydride beside each metal atom, relaxed, undid that and relaxed again, and kept any form that was over 0.04 eV lower with no O–O or metal–metal bond. A wider search can still find lower ones. A sputtered or ALD film isn't made so, and its structure may differ.", "known_errors": "At three sites in r²SCAN with a whole hole, a 3×3×3 mesh in place of the four k-points changed the cross-section by 1% on average, and moved the edge and peaks by at most 0.1 eV, though a faint peak can come or go. No larger cell was tried, and no second code has repeated a spectrum.", "lab_check": "Six measured peaks of crystalline β-Ga₂O₃, In₂O₃ and Mg(OH)₂ were compared with our nearest ones. On the scale that we had fixed beforehand, from the highest peaks of ZnO and MgO, r²SCAN's with a whole hole were 1.0 eV off on average, or 30% of the peaks' spacing, which misses our bar of 15%. That matched different peaks of MgO, so after seeing the spectra we set the scale here on ZnO alone. On it the miss is 0.5 eV (15%) with a whole hole in either functional, which is no fresh test. Half a hole does as well on the oxides, but gives no separate first peak in the hydroxide. The heights weren't checked, and we found no measured spectrum of a film like these or of a defect.", "series": "O K edges: added H atoms in amorphous In–Ga–Zn oxide (In:Ga:Zn = 1:4:1)", "cell": {"name": "cell 3, site 107", "atoms_with_no_defect": "In12 Ga48 Zn12 O102", "side_Å": 12.95, "film's_density_g/cm³": 5.53}, "charge": "+1", "hydrogen_is": "a hydroxyl", "atoms_within_4_Å_of_the_defect_or_described_below,_by_their_numbers_in_this_cell,_xyz_in_Å": "H 174: 0.00 0.00 0.00; O 172: -0.13 0.82 -0.60; O 109: 0.24 -1.16 0.96; Ga 23: 0.49 2.13 0.64; In 8: -2.17 0.24 -1.26; In 7: 0.39 -2.35 -0.83; Ga 45: 1.75 -0.60 1.82; O 133: -1.70 -1.75 -1.02; O 113: 1.79 1.23 1.62; O 158: 1.18 -0.90 -2.30; Ga 56: 1.54 0.96 -2.18; O 107: -0.71 1.93 2.14; Zn 60: -1.37 -2.26 1.58; O 150: 2.07 2.36 -1.04; O 89: -3.18 1.29 0.21; Ga 40: -2.55 1.73 1.85; O 166: 3.26 -1.18 0.94; O 74: -0.06 3.69 -0.03; O 87: -0.40 -3.81 0.81; O 145: -2.20 0.89 -3.15", "O": "atom 172", "is": "a hydroxyl's O", "neighbours_(and_how_many_O_each_metal_has)": "Ga at 1.91 Å (5 O), In at 2.22 Å (5 O), Ga at 2.30 Å (5 O); H at 1.022 Å", "from_the_defect_Å": 1.02, "in_the_perfect_film": "Ga at 1.84 Å (4 O), Ga at 1.96 Å (5 O), In at 2.11 Å (5 O)", "moved_from_there_Å": 0.28, "initial-state_shift_in_r²SCAN_eV": 0.93, "of_which_the_change_from_the_perfect_film_eV": 1.28, "absorption_in_the_perfect_film": {"cross-section_in_Mb_at_every_0.5_eV_from_528_eV": {"r²SCAN, whole hole": "0.00 0.00 0.00 0.00 0.00 0.00 0.01 0.06 0.16 0.38 0.70 0.93 0.97 0.86 0.71 0.68 0.72 0.69 0.64 0.68 0.87 1.04 1.02 0.86 0.72 0.63 0.60 0.54 0.44 0.36 0.31 0.32 0.32 0.29 0.30 0.30 0.30 0.31 0.33 0.36 0.35", "r²SCAN, half a hole": "0.00 0.00 0.00 0.00 0.00 0.01 0.04 0.09 0.18 0.35 0.59 0.78 0.82 0.82 0.78 0.75 0.74 0.72 0.67 0.77 1.00 1.21 1.25 1.12 0.94 0.87 0.85 0.78 0.64 0.48 0.43 0.42 0.38 0.37 0.38 0.36 0.35 0.37 0.40 0.40 0.38", "LAK, whole hole": "0.00 0.00 0.00 0.00 0.00 0.00 0.02 0.07 0.18 0.42 0.71 0.88 0.93 0.84 0.72 0.70 0.71 0.64 0.60 0.67 0.85 1.00 0.98 0.83 0.68 0.60 0.57 0.52 0.44 0.36 0.32 0.31 0.30 0.28 0.30 0.30 0.30 0.31 0.34 0.36 0.35"}, "peaks_in_eV_(and_Mb)": {"r²SCAN, whole hole": "533.9 (0.98), 536.0 (0.72), 538.7 (1.06)", "r²SCAN, half a hole": "534.3 (0.83), 538.8 (1.26)", "LAK, whole hole": "533.9 (0.93), 538.7 (1.01)"}, "edge_eV": {"r²SCAN, whole hole": 532.25, "r²SCAN, half a hole": 532.24, "LAK, whole hole": 532.17}, "mean_energy_eV": {"r²SCAN, whole hole": 538.66, "r²SCAN, half a hole": 539.09, "LAK, whole hole": 538.64}}, "absorption_with_the_defect": {"cross-section_in_Mb_at_every_0.5_eV_from_528_eV": {"r²SCAN, whole hole": "0.00 0.00 0.00 0.00 0.00 0.00 0.00 0.00 0.00 0.01 0.05 0.15 0.39 0.68 0.80 0.80 0.75 0.71 0.70 0.77 0.84 0.96 1.33 1.82 1.84 1.47 1.10 0.78 0.52 0.39 0.32 0.26 0.25 0.27 0.30 0.30 0.26 0.23 0.25 0.25 0.24", "r²SCAN, half a hole": "0.00 0.00 0.00 0.00 0.00 0.00 0.00 0.00 0.01 0.03 0.08 0.19 0.37 0.58 0.69 0.69 0.68 0.60 0.51 0.55 0.67 0.77 0.97 1.33 1.64 1.75 1.80 1.64 1.26 0.91 0.64 0.46 0.41 0.44 0.45 0.38 0.33 0.33 0.32 0.30 0.32", "LAK, whole hole": "0.00 0.00 0.00 0.00 0.00 0.00 0.00 0.00 0.00 0.01 0.05 0.15 0.37 0.64 0.76 0.77 0.75 0.72 0.71 0.76 0.81 0.92 1.28 1.76 1.82 1.49 1.12 0.79 0.51 0.38 0.32 0.27 0.25 0.27 0.29 0.29 0.25 0.24 0.25 0.26 0.25"}, "peaks_in_eV_(and_Mb)": {"r²SCAN, whole hole": "535.2 (0.81), 539.7 (1.91), 545.2 (0.31)", "r²SCAN, half a hole": "535.2 (0.70), 541.0 (1.80)", "LAK, whole hole": "535.4 (0.77), 539.8 (1.86)"}, "edge_eV": {"r²SCAN, whole hole": 533.74, "r²SCAN, half a hole": 533.69, "LAK, whole hole": 533.76}, "mean_energy_eV": {"r²SCAN, whole hole": 539.49, "r²SCAN, half a hole": 540.25, "LAK, whole hole": 539.53}}, "change_from_the_perfect_film_eV": {"edge": {"r²SCAN, whole hole": 1.49, "r²SCAN, half a hole": 1.46, "LAK, whole hole": 1.59}, "mean energy": {"r²SCAN, whole hole": 0.83, "r²SCAN, half a hole": 1.16, "LAK, whole hole": 0.89}}, "run_times": ["r²SCAN ground state, with core levels and field gradients, in VASP, 2 runs (174 to 175 atoms): 761 to 809 s each on 16 vCPUs (AMD EPYC).", "r²SCAN single point with a core hole, and its absorption at that density, in VASP, 2 runs (174 to 175 atoms): 2,985 to 3,187 s each on 16 vCPUs (AMD EPYC, Intel Xeon).", "r²SCAN single point with half a core hole, and its absorption at that density, in VASP, 2 runs (174 to 175 atoms): 2,360 to 2,382 s each on 16 vCPUs (AMD EPYC).", "LAK single point with a core hole, and its absorption at that density, in VASP, 2 runs (174 to 175 atoms): 2,426 to 2,792 s each on 16 vCPUs (AMD EPYC, Intel Xeon).", "LAK ground state, with core levels and field gradients, in VASP, 2 runs (174 to 175 atoms): 880 to 938 s each on 16 vCPUs (AMD EPYC)."]}